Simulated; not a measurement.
{"formula": "Cu3PS4", "space_group": "Pmn2_1", "property": "point defect", "of": {"defect": "N on S's site", "site": ["S", "2a", 0, 0.1355, 0.6231]}, "method": {"name": "r²SCAN supercell at one k-point, searched from several starting structures in PBEsol, corrected for its size, and set against HSE06's band edges", "program": "VASP 6.6.1, with our DFT code for the band edges and the permittivity, and pydefect 0.10.1 for the correction", "known_error": "Twenty-four acceptors' levels were 0.26 eV from measured ones on average, and mostly too deep; formation energies were 0.5 eV off for Schottky and Frenkel pairs, nearly all in halides, and a like calculation of neutral oxygen vacancies was 0.8 eV off."}, "notes": ["N₂ is taken as no richer than at 1000 K and 1 bar, and all else is at 0 K.", "The remaining notes are on the crystal's structure and ground state.", "r²SCAN puts Cu's and Ag's filled d levels too high, so such a compound's gap is typically 0.6 to 1.1 eV too narrow, and can close."], "caution": "Some of these results are doubtful; see the notes after them.", "values": {"host_band_gap_eV": 2.24, "stable_charges": [0, -1], "transition_levels": [{"charges": "0/-1", "above_valence_band_eV": 0.13, "below_conduction_band_eV": 2.11, "kind": "probably a shallow acceptor"}], "formation_energy_with_fermi_level_at_valence_band_top_eV": {"0": 2.27, "-1": 2.39}, "formation_energy_with_fermi_level_in_mid_gap_eV": 1.27, "growth_for_these_energies": {"favours_the_defect": "most", "chemical_potentials_from_elements_at_0_K_eV": {"N": -1.03, "S": -0.65}, "in_equilibrium_with": ["N₂ gas at 1000 K and 1 bar", "solid Cu₃S₂ (structure by analogy)", "solid Cu₂P from Alexandria"]}, "unpaired_electrons": {"0": 1, "-1": 0}}, "structure": {"cell": {"a": 7.22, "b": 6.291, "c": 6.038}, "sites": [["Cu", "2a", 0, 0.1514, 0], ["Cu", "4b", 0.2471, 0.3248, 0.4924], ["P", "2a", 0, 0.8256, 0.5027], ["S", "2a", 0, 0.1355, 0.6231], ["S", "2a", 0, 0.8213, 0.158], ["S", "4b", 0.2372, 0.668, 0.6183]], "relaxed_in": "r²SCAN", "starting_structure": "a measured one from the Crystallography Open Database"}, "ground_state": {"method": "r²SCAN", "program": "our DFT code", "energy_above_hull_meV_per_atom": 0, "magnetic_order": "none"}, "notes_on_the_results": {"notes": ["Charges from +1 to −1 were calculated, in a supercell of 64 atoms whose images lie 11.3 Å apart. There, at one mean-value k-point, away from Γ, VASP relaxed eight defect structures with PBEsol, and then, with r²SCAN, the best at each charge that the defect held. A relaxation stops, often at its first step in the second functional, once it is predicted to gain under 4 meV more in the first or 8 meV in the second, and that gain is counted. One that runs out of steps may have up to 50 meV left. The size correction (after Kumagai and Oba) uses a static permittivity of 9.6 to 10.2 by axis. Of three sites it is on the one that is lowest at a charge of −1, by 0.03 and 0.13 eV in PBEsol. Its other charges were started only there, and on another site its levels may differ.", "Aligned by the mean electrostatic potential, HSE06's valence-band top lies 0.69 eV below r²SCAN's, and its conduction-band bottom 0.15 eV above r²SCAN's, whose gap is 1.40 eV with the supercell's settings. Unless it is said below, a deep level stays put while those edges move, so its depth changes by that edge's shift.", "At a charge of 0 the hole has a wide orbital made of the band's own states, so that hole's energy is counted from the valence-band top, and moves with it from r²SCAN to HSE06.", "At a charge of −1, it has 1 P at 1.58 Å and 3 Cu at 2.01 Å, where S had 1 P at 2.08 Å and 3 Cu at 2.28 Å. At a charge of 0, with one unpaired electron and 40% of the atoms' spin on two Cu and one N, it has 1 P at 1.60 Å and 3 Cu at 1.97 to 2.01 Å, where S had 1 P at 2.08 Å and 3 Cu at 2.28 Å, and lies 0.3 Å off the site.", "The level (0/−1) is probably shallow, since nearly all of its depth is the correction for the cell's size. Only the nearest neighbours are listed, so longer bonds may be left out."]}, "run_times": {"this_property": ["Our DFT code, r²SCAN single point (16 atoms, 36 k-points): 8 s on 4 vCPUs (AMD EPYC).", "Our DFT code, HSE06 single point with band energies (16 atoms, 54 k-points, bands at 3 k-points): 85 s on 16 vCPUs (AMD EPYC).", "Our DFT code, r²SCAN single point with band energies (16 atoms, 64 k-points, bands at 4 k-points): 13 s on 4 vCPUs (AMD EPYC).", "Our DFT code, r²SCAN DFPT Γ-point phonons, permittivity and Born charges with their ground state (16 atoms, 96 k-points, further k-points of its own for the field's response): 80 s on 16 vCPUs (AMD EPYC).", "pydefect, finite-size charge corrections, 7 runs: 2 to 3 s each on 4 vCPUs, summing to 15 s.", "Its runs, timed or not, include those on the perfect crystal, and any on an element, but not those behind its hull of competing phases."]}}